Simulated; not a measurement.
{"formula": "C6H5Cl2NaO4S", "space_group": "P2_1/c", "property": "point defect", "of": {"defect": "O vacancy", "site": ["O", "4e", 0.1258, 0.6996, 0.6058]}, "method": {"name": "r²SCAN+rVV10 supercell at one k-point, searched from several starting structures in PBEsol, corrected for its size, and set against HSE06's band edges", "program": "VASP 6.6.1, with our DFT code for the band edges and the permittivity, and pydefect 0.10.1 for the correction", "known_error": "Seven anion vacancies' levels were 0.6 eV from measured ones on average; formation energies were 0.5 eV off for Schottky and Frenkel pairs, nearly all in halides, and a like calculation of neutral oxygen vacancies was 0.8 eV off."}, "notes": ["The remaining notes are on the crystal's structure and ground state.", "The gap in r²SCAN+rVV10 is typically 20 to 30% too narrow, by our tests."], "caution": "Some of these results are doubtful; see the notes after them.", "structure": {"cell": {"a": 16.934, "b": 5.42, "c": 10.642, "beta": 105.64}, "sites": [["Na", "4e", 0.0805, 0.1006, 0.2156], ["H", "4e", 0.0661, 0.1537, 0.9218], ["H", "4e", 0.0855, 0.5738, 0.3496], ["H", "4e", 0.2603, 0.6681, 0.7503], ["H", "4e", 0.408, 0.1355, 0.1158], ["H", "4e", 0.4781, 0.1091, 0.8074], ["C", "4e", 0.2534, 0.5332, 0.1156], ["C", "4e", 0.2933, 0.6824, 0.2198], ["C", "4e", 0.296, 0.162, 0.5784], ["C", "4e", 0.3739, 0.6306, 0.2869], ["C", "4e", 0.3766, 0.2117, 0.6466], ["C", "4e", 0.4159, 0.0665, 0.7522], ["O", "4e", 0.05, 0.0706, 0.8373], ["O", "4e", 0.1058, 0.1395, 0.5616], ["O", "4e", 0.1258, 0.6996, 0.6058], ["O", "4e", 0.1395, 0.63, 0.9012], ["S", "4e", 0.1472, 0.5872, 0.04], ["Cl", "4e", 0.2518, 0.1516, 0.9469], ["Cl", "4e", 0.4213, 0.6908, 0.9216]], "relaxed_in": "r²SCAN+rVV10", "starting_structure": "a measured one from the Crystallography Open Database"}, "values": {"stable_charges": null, "transition_levels": null, "formation_energy_with_fermi_level_at_valence_band_top_eV": null, "formation_energy_with_fermi_level_in_mid_gap_eV": null}, "ground_state": {"method": "r²SCAN+rVV10", "program": "our DFT code", "energy_above_hull_meV_per_atom": 225, "magnetic_order": "none"}, "notes_on_the_results": {"notes": ["Charges from +2 to −2 were calculated, in a supercell of 152 atoms whose images lie 10.8 Å apart. There, at one mean-value k-point, away from Γ, VASP relaxed nine defect structures with PBEsol, and then, with r²SCAN+rVV10, the best at each charge that the defect held. A relaxation stops, often at its first step in the second functional, once it is predicted to gain under 4 meV more in the first or 8 meV in the second, and that gain is counted. One that runs out of steps may have up to 50 meV left. The size correction (after Kumagai and Oba) uses a static permittivity of 3.1 to 4.1 by axis. Of three sites it is on the one that is lowest at a charge of 0, by 0.19 and 0.91 eV in PBEsol. Its other charges were started only there, and on another site its levels may differ. Of the four sites that O has, only three were calculated.", "The band edges are HSE06's, by our DFT code, 4.8 eV apart. Aligned by the mean electrostatic potential, HSE06's valence-band top lies 0.43 eV below r²SCAN+rVV10's, and its conduction-band bottom 0.38 eV above r²SCAN+rVV10's, whose gap is 3.99 eV with the supercell's settings. Unless it is said below, a deep level stays put while those edges move, so its depth changes by that edge's shift.", "The defect's levels aren't settled, since at a charge of +1 a run didn't finish or didn't settle.", "The study goes on without counting those runs of the defect, so none of the numbers below is settled. As the Fermi level rises through the gap, the defect's charge goes from +1 to 0. (+1/0) lies 0.56 eV above the valence-band top and 4.23 eV below the conduction-band bottom.", "At a charge of 0, its nearest S (at first 1.45 Å away) moves about 0.15 Å inwards. At a charge of +1, with one unpaired electron and 92% of the atoms' spin on two O, one S and one C, its nearest S (at first 1.45 Å away) moves about 0.05 Å outwards.", "Formation energy, not settled: 0.94 eV with the Fermi level in mid-gap (0.38 eV at the valence-band top and 0.94 eV at the conduction-band bottom), with a chemical potential, counted from the element at 0 K, of −2.08 eV for O, in equilibrium with elemental C, solid CO₂ from the Materials Project, solid (H₃O)Cl from the Materials Project and solid (H₃O)Cl·2H₂O from the Materials Project. By these energies the crystal can't form from Cl₂, H₂ and O₂ at 1000 K and 1 bar (−1.20 eV for Cl, −0.71 eV for H and −1.10 eV for O), so, of the growths that its competing phases allow, the one that needs the least of those gases is taken, whether or not it is the best. These energies put the crystal 225 meV per atom above its competing phases of other formulas, so it is taken as level with them, which narrows the chemical potentials' range or fixes them.", "At a charge of +1 the defect can capture an electron from the conduction-band bottom, which frees 4.23 eV. Its luminescence isn't settled, since its levels aren't, so these numbers are only for information. The atoms then move, by 3.3 amu^½ Å in mass-weighted distance, and give 1.10 eV to phonons, so the emission peaks at 3.14 eV. Of that relaxation, 0.16 eV is the correction for the cell's size, mostly for the ions' polarisation beyond it. The motion and its forces are only those within the cell. By the forces that set off that motion, the phonons' mean energy is 91 meV, and so the Huang–Rhys factor is 12. That makes the band 0.74 eV wide at half its height in the cold, and 0.76 eV at 300 K. The two states' parabolas cross 2.2 eV up, which is the classical barrier to capture without light. Any error in HSE06's gap passes into these energies.", "At a charge of +1 at least one starting structure didn't settle, or rearranged the whole cell, and is left out."]}, "run_times": {"this_property": ["Our DFT code, r²SCAN single point, 2 runs (76 atoms): 11 s (15 k-points) and 25 s (48 k-points) on 16 vCPUs (AMD EPYC).", "Our DFT code, r²SCAN single point with band energies, 7 runs (76 atoms): from 18 s (15 k-points, bands at 18 k-points) to 39 s (15 k-points, bands at 48 k-points) on 16 vCPUs (AMD EPYC), summing to 3.2 min.", "Our DFT code, HSE06 single point with band energies (76 atoms, 8 k-points, bands at 1 k-point): 4.8 min on 32 vCPUs (AMD EPYC).", "Our DFT code, r²SCAN DFPT Γ-point phonons, permittivity and Born charges with their ground state (76 atoms, 15 k-points, further k-points of its own for the field's response): 4.4 min on 16 vCPUs (AMD EPYC).", "pydefect, finite-size charge corrections, 7 runs: 2 to 4 s each on 4 vCPUs, summing to 20 s.", "Its runs, timed or not, include those on the perfect crystal, and any on an element, but not those behind its hull of competing phases."]}}